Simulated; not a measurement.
{"film": "amorphous In–Ga–Zn oxide (In:Ga:Zn = 2:3:1)", "defect": "one H in an oxygen vacancy", "method": "Plane-wave PAW DFT in VASP 6.6.1, with the potentials In_d, Ga_d_GW, Zn, O and H, at 450 eV, in a periodic amorphous cell of about 72 metal atoms, made self-consistent at the one k-point (¼, ¼, ¼). Each run begins with a rough one in PBEsol, which in a charged cell gives a BRMIX warning, as it starts from neutral atoms. Every run is a single point at a structure that r²SCAN relaxed in our DFT code, in a cell that a learned potential had quenched. A defect's structure is a minimum from a search about one site. It needn't be the lowest there, nor its charge the stable one. The cell has one defect for about 100 O, and a uniform background cancels any charge. Its O are matched to the perfect film's by the least movement, which also names any vacant site, and a distance from the defect is from the nearest of that site and its H. r²SCAN and LAK are meta-GGAs, and HSE06 is a screened hybrid. A shift is a core electron's binding energy, as XPS sees it, less its element's mean in the perfect cell. An initial-state shift has no hole, and is that of the depth of r²SCAN's 1s level, for the metals too. A shift with the hole comes from the cost in total energy of taking an electron from one atom's O 1s, In 3d, Ga 2p or Zn 2p shell and out of the cell, while the valence electrons relax, without spin, and the atoms and the other core electrons are held. That cost less the 1s level's depth is set against its mean over eight O, or two atoms of that metal, drawn at random from the perfect cell, and the difference is added to the initial-state shift. A defect's cell is aligned with the perfect one on the levels of the half of the atoms that lie furthest from the defect. The atoms described are any hydroxyl's O, the nearest metal to any H on metal and, where electrons are trapped, the nearby metal or pair of metals whose spheres gain most s electrons in r²SCAN. Beside an H, those must also match the metals that hold the electrons in our DFT code. If that leaves no O or no metal, the most changed one is added, which is that within 4 Å whose 1s level the defect moves most, up or down. In, Ga and Zn count as bonded to O within 2.65, 2.35 and 2.5 Å, and to H within 2.45, 2.2 and 2.25, and H to O within 1.3.", "film's_making": "The film is modelled by 8 cubic, periodic and stoichiometric cells of 174 atoms, with no surface and no hydrogen of their own. A learned potential cooled each from a melt, at 10 K/ps from 1,900 to 700 K, at no pressure. r²SCAN relaxed the cells to zero pressure, though a cube keeps a shear stress of about 1 GPa, and aged them: it put a vacancy (neutral, and +2) or a proton at each O, or a hydride beside each metal atom, relaxed, undid that and relaxed again, and kept any form that was over 0.04 eV lower with no O–O or metal–metal bond. A wider search can still find lower ones. A sputtered or ALD film isn't made so, and its structure may differ.", "known_errors": "An initial-state shift can have the wrong sign beside a defect: in our first 450 or so defects, r²SCAN's hole added 0.4 to 1.0 eV at a hydroxyl, and took 0.3 to 1.0 eV from a metal with trapped electrons, 0.2 ± 0.1 from a hydride's metal and 0.1 ± 0.2 from an O beside a vacancy. Beside a charged defect that was alone, with no free carriers, the shifts would be roughly 0.2 eV higher for each positive charge and lower for each negative one, which can be 100% of them, and that isn't added. The few drawn atoms leave the zero of the shifts with a hole unsure by about 0.04 eV, or 8% of a shift of 0.5 eV. In five defects' cells, a cutoff of 600 eV or four k-points moved r²SCAN's shifts by at most 0.01 eV, or 2% of their mean size. Between gases, such shifts were within about 5% of those of PySCF with all electrons, though each metal had only two or three gases. No larger cell was tried, and no second code has repeated a film.", "lab_check": "Against hydroxyls' measured O 1s shifts in eight crystalline hydroxides and oxyhydroxides, r²SCAN's were 14% (0.16 eV) off on average, mostly too small, which passes our bar of 25%. LAK's and HSE06's were 12% off. In amorphous InGaZnO₄, ZnGa₂O₄ and ZnAl₂O₄, seven separations of O 1s from a metal's line, less the same in that metal's own oxide, were 92% (0.23 eV) off in r²SCAN, which misses that bar, though the sources themselves scatter by 0.1 to 0.3 eV. The shifts of metal–metal bonds in GaSe and InSe had the right sign and were 33% too small, but are too few for a test. No shift at a vacancy or a hydride was checked.", "series": "XPS shifts: single H atoms in oxygen vacancies in amorphous In–Ga–Zn oxide (In:Ga:Zn = 2:3:1)", "cell": {"name": "cell 1, site 167, from a later search", "atoms_with_no_defect": "In24 Ga36 Zn12 O102", "side_Å": 13.03, "film's_density_g/cm³": 5.81}, "charge": "−1", "hydrogen_is": "H on metal", "metals_about_the_vacant_site_in_the_perfect_film": "InGa2Zn", "atoms_within_4_Å_of_the_defect_or_described_below,_by_their_numbers_in_this_cell,_xyz_in_Å": "the vacant site: -0.57 -0.41 -1.02; H 173: 0.00 0.00 0.00; Zn 70: 0.13 -1.75 -0.58; Ga 49: 1.28 0.72 0.97; Ga 46: -1.33 1.38 -0.21; Ga 56: -2.10 -1.56 -1.59; O 100: -0.31 1.76 -1.81; O 171: -0.16 2.09 1.08; O 73: 1.34 -1.05 1.72; In 3: 1.31 0.55 -2.45; O 139: 1.68 -1.45 -1.74; O 159: -2.64 0.13 0.46; O 161: 2.34 1.01 -0.60; Zn 68: -0.39 -1.89 2.42; O 114: -1.54 -2.30 -3.33; O 83: -0.23 -3.19 0.78; O 129: -3.78 -0.63 -1.82; O 120: -2.85 2.21 -0.88; O 109: 2.12 1.64 2.31; O 72: -1.43 -0.34 3.30; O 112: 0.66 -0.14 -4.42; O 145: -2.93 -3.23 -1.21; Ga 34: -0.16 -1.74 -4.44; Ga 55: -4.09 0.85 -0.67; Zn 69: -2.24 -3.65 0.55", "about_this_form": ["A wider search in r²SCAN has since found a lower form at this site and charge.", "In r²SCAN this form's highest filled level lies over the conduction edge or within 0.3 eV of it, so in a larger cell the band may take its electrons.", "Its H is bonded as at charge +1, and metals nearby trap the two further electrons. Except in Ga-rich films with no In, such forms nearly always lie over their site's form at +1 in HSE06, even with the Fermi level at the conduction edge."], "atoms": [{"line": "O 1s of atom 73", "is": "the most changed O within 4 Å", "neighbours_(and_how_many_O_each_metal_has)": "Ga at 1.87 Å (5 O), Ga at 1.92 Å (4 O), Zn at 2.05 Å (5 O)", "from_the_defect_Å": 2.42, "in_the_perfect_film": "Ga at 1.87 Å (4 O), Ga at 1.94 Å (5 O), Zn at 2.07 Å (4 O), Zn at 2.28 Å (5 O)", "moved_from_there_Å": 0.31, "initial-state_shift_in_r²SCAN_eV": 0.01, "of_which_the_change_from_the_perfect_film_eV": -0.71, "shift_with_the_hole_eV": {"r²SCAN": -0.11, "LAK": -0.11, "HSE06": -0.13}}, {"line": "Ga 2p of atom 49", "is": "the nearest metal to an H on metal", "neighbours": "O at 1.83, 1.91, 1.92 and 1.99 Å; H at 1.76 Å; nearest metal Ga at 2.93 Å", "from_the_defect_Å": 1.76, "in_the_perfect_film": "O at 1.80, 1.85, 1.87 and 1.89 Å; nearest metal Ga at 3.02 Å", "moved_from_there_Å": 0.19, "initial-state_shift_in_r²SCAN_eV": -0.12, "of_which_the_change_from_the_perfect_film_eV": -0.23, "shift_with_the_hole_eV": {"r²SCAN": -0.38, "LAK": -0.38, "HSE06": -0.39}}, {"line": "Ga 2p of atom 56", "is": "a metal with a share of the trapped electrons", "neighbours": "O at 1.91, 1.93 and 1.98 Å; nearest metal Zn at 2.46 Å", "from_the_defect_Å": 1.99, "in_the_perfect_film": "O at 1.88, 1.89, 1.94, 1.95 and 2.08 Å; nearest metal Ga at 2.94 Å", "moved_from_there_Å": 0.34, "s_electrons_gained_in_r²SCAN": 0.2, "initial-state_shift_in_r²SCAN_eV": -0.25, "of_which_the_change_from_the_perfect_film_eV": -0.29, "shift_with_the_hole_eV": {"r²SCAN": -0.82, "LAK": -0.84, "HSE06": -0.89}}, {"line": "Zn 2p of atom 70", "is": "a metal with a share of the trapped electrons", "neighbours": "O at 1.96 and 2.02 Å; H at 1.84 Å; nearest metal Ga at 2.46 Å", "from_the_defect_Å": 1.58, "in_the_perfect_film": "O at 1.91, 1.96, 2.03 and 2.07 Å; nearest metal Ga at 2.98 Å", "moved_from_there_Å": 0.6, "s_electrons_gained_in_r²SCAN": 0.07, "initial-state_shift_in_r²SCAN_eV": 0.95, "of_which_the_change_from_the_perfect_film_eV": 0.56, "shift_with_the_hole_eV": {"r²SCAN": 0.25, "LAK": 0.19, "HSE06": 0.2}}], "other_atoms_within_4_Å": {"columns": "the atom (and its neighbours), its distance from the defect in Å, its initial-state shift in r²SCAN, and the change in that from the perfect film, in eV", "rows": ["Ga 46 (4 O and 1 H, was 5 O) 1.92 0.10 0.28", "O 100 (InGa2) 2.32 0.08 0.54", "O 171 (Ga3) 2.36 0.16 -0.33", "In 3 (5 O, was 6 O) 2.54 0.22 0.27", "O 139 (InGaZn) 2.58 -0.09 0.23", "O 159 (InGa2, was InGa3) 2.60 -0.25 0.01", "O 161 (InGa2) 2.61 0.08 -0.17", "Zn 68 (5 O) 3.09 0.40 -0.19", "O 114 (Ga3Zn, was Ga2Zn) 3.14 -0.10 0.13", "O 83 (GaZn3) 3.30 0.21 -0.41", "O 129 (Ga3) 3.32 0.31 0.10", "O 120 (Ga2Zn) 3.47 -0.57 -0.15", "O 109 (In2Ga) 3.54 -0.58 -0.31", "O 72 (InGa2Zn, was InGaZn) 3.61 -0.29 0.18", "O 112 (InGaZn) 3.62 0.13 0.14", "O 145 (InGaZn2) 3.69 -0.02 -0.07", "Ga 34 (4 O) 3.69 -0.22 0.07", "Ga 55 (5 O) 3.76 -0.06 0.02", "Zn 69 (4 O) 3.97 0.17 -0.01"]}, "initial-state_shifts_in_r²SCAN_of_the_cell's_101_O": {"mean_change_from_the_perfect_film_of_the_14_within_4_Å_eV": -0.06, "greatest_eV": {"here": 1.18, "at_the_same_sites_in_the_perfect_film": 1.22}, "number_over_+0.8_eV": {"here": 2, "at_the_same_sites_in_the_perfect_film": 3}}, "rough_addition_to_the_shifts_beside_the_defect_if_it_were_alone,_with_no_background_or_free_carriers,_as_a_point_charge_in_the_film's_calculated_static_permittivity_eV": -0.2, "mean_seconds_for_one_hole_on_16_vCPUs,_with_the_last_two_starting_from_r²SCAN's_orbitals": {"the start in PBEsol": 304, "r²SCAN": 506, "LAK": 626, "HSE06": 3288}, "run_times": ["r²SCAN ground state, with core levels and field gradients, in VASP, 2 runs (174 atoms): 530 to 652 s each on 16 vCPUs (AMD EPYC).", "single points with a core hole in r²SCAN, then LAK, then HSE06, in VASP, 4 runs (174 atoms): 4,114 to 5,376 s each on 16 vCPUs (AMD EPYC).", "LAK ground state, with core levels and field gradients, in VASP (174 atoms): 641 s on 16 vCPUs (Intel Xeon).", "HSE06 ground state, with core levels and field gradients, in VASP (174 atoms): 2,742 s on 16 vCPUs (AMD EPYC)."]}